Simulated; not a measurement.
{"formula": "YCoC2", "space_group": "Cc", "property": "magnetic ground state among collinear orders", "method": {"name": "r²SCAN", "program": "dft", "known_error": "On metals of V to Ni other than oxides and halides in our tests, it told rightly whether a magnet has a net moment or is an antiferromagnet in 82 of 96, made strong magnets' net moments 14% too large on average, and gave moments to 13 of 22 that have no magnetic order. Its competing phases and elements may have used any of our builds. Put on one zero, their energies agreed within 0.13 meV per atom in nine of ten, but about one magnetic run in fifty ended in another state."}, "notes": ["The moments are spins alone, and a site's is that within a sphere whose radius is about 0.4 of its atom's shortest bond.", "Plain r²SCAN's moments in the antiferromagnetic metals that we tested were about right where the measured ones are large, but 1 to 2 μB too high where those are about 2 μB or less. Plain r²SCAN also gives moments, small or large, to many metals that have no magnetic order."], "caution": "Some of these results are doubtful; see the notes after them.", "structure": {"cell": {"a": 5.169, "b": 5.178, "c": 7.283, "beta": 100.75}, "sites": [["Y", "4a", 0, 0.0682, 0], ["Co", "4a", 0.056, 0.4314, 0.6951], ["C", "4a", 0.3262, 0.1835, 0.7745], ["C", "4a", 0.4826, 0.0745, 0.9297]], "relaxed_in": "r²SCAN", "starting_structure": "a calculated one from the Alexandria database"}, "values": {"magnetic_order": "antiferromagnetic", "kind_of_order_is_decided_in_this_method": false, "net_moment_μB_per_formula_unit": 0.0, "site_moments_μB": {"Co": [0.3, -0.3]}, "list_of_orders": [{"order": "the ground state's order (spins opposed in all of the other Co–Co pairs at 3.66 Å)", "energy_meV_per_magnetic_atom": -2.2}, {"order": "no moments", "energy_meV_per_magnetic_atom": 0}]}, "ground_state": {"method": "r²SCAN", "program": "dft", "energy_above_hull_meV_per_atom": 0}, "notes_on_the_results": {"notes": ["By their coarse meshes of k-points, the list's energies can be several meV off.", "The magnetic order is undecided, since the lowest states are too close to rank with confidence. The values are for one of them. Spins are opposed in all of the Co–Co pairs at 3.66 Å and in none at 3.71 Å. The spins form alternating (100) layers, 2.5 Å apart. DFT often gives a metal weak moments that the real one lacks, so this one's may not be real.", "This is the lowest state found from eight collinear starts. The list's distances and energies, per Co, are from rougher runs with fewer k-points, on the structure relaxed from parallel spins. With the two compared states relaxed and with the full k-points, this state lies 3.0 meV per Co below the state without moments."]}}